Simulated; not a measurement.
{"material": "amorphous SiO₂/largely crystalline HfO₂ with an oxide layer of 75% Sr and 25% Mo", "family": "dipole layers between amorphous silica and largely crystalline hafnia", "design": {"dopant": "Sr", "codopant": "Mo", "share": 25}, "added_cations_1e14_per_cm2": {"Mo": 1.81, "Sr": 5.44}, "method": "Learned potentials made this structure. NEP89 quenched the two films, and PET-MAD relaxed them, and then, with every mass set to 25 u, melted the middle of the stack at 5000 K, held it at 3200 K for 4.5 ps, cooled it to 1400 K in 9 ps and then to 100 K, and relaxed it. r²SCAN at 500 eV (PAW, Γ point, dipole correction) then relaxed it for up to 12 steps, towards 0.12 eV/Å. Atoms tagged 0 stayed where the potentials put them, and those tagged 2 moved as one body. The undoped stacks' and crystalline oxides' values were calculated beforehand in the DFT code, with the same PAW files. A threshold shift is the vacuum step of a blank, which is the same stack with a layer of HfO₂, less this stack's.", "check_against_measurements": "This method missed its check: for six elements, differences between mean shifts were 0.32 V off, where 0.25 was allowed and predicting no change gives 0.44. That supports a large change's direction, and not its size. The other quantities are unchecked. No measured shift was compared for Mo. Measured with Sr alone, in other stacks: the most negative of five caps of unknown dose (Kirsch et al., Applied Physics Letters, 2008), whose shifts were 0.25 to 0.6 V in size (Sivasubramani et al., VLSI Symposium 2007).", "limits": "There is no silicon channel, gate metal or fixed charge, and the layer was put at the interface by hand. The potentials have no explicit long-range electrostatics. PET-MAD's energies favour large dipoles more than r²SCAN's do, so it probably exaggerates differences between layers. The slab's free faces can set its gap. The melt's height is fixed by an assumed volume for each oxide, which the added thickness mostly repeats.", "note": "This is one small glass. Its step scatters from glass to glass by 0.6 to 1.2 V, depending on the layer, so only the mean of many is a prediction. A state's shares are as the DFT code divides it among the atoms, and another division would give other shares.", "zero_of_the_shifts": "The blank only adds HfO₂ to HfO₂, which should shift nothing, yet its vacuum step lies 0.26 ± 0.05 V from that of the stack with no layer, for an unknown cause. So the zero of these shifts is unsure by about that much, and those from the blank were mostly more negative than the measured ones.", "threshold_shift_of_all_cells_V": {"mean": -0.851, "standard_error": 0.081, "cells": 127, "mean_from_the_stack_with_no_layer": -0.588}, "r2SCAN": {"vacuum_step_hafnia_less_silica_eV": -1.895, "slab_gap_eV": 2.441, "highest_filled_state_shares": {"O": 0.93, "Si": 0.06, "Hf": 0.0, "Sr": 0.0, "Mo": 0.0}, "lowest_empty_state_shares": {"O": 0.39, "Si": 0.0, "Hf": 0.05, "Sr": 0.01, "Mo": 0.55}, "threshold_shift_V": -0.108, "largest_force_left_eV_per_angstrom": 0.113, "dopants": {"Mo": {"effective_coordination_number": 3.92, "oxygen_bond_angstrom": 1.796, "share_of_its_oxygens_on_Si": 0.0, "share_of_its_oxygens_on_Hf": 0.62}, "Sr": {"effective_coordination_number": 5.17, "oxygen_bond_angstrom": 2.496, "share_of_its_oxygens_on_Si": 0.6, "share_of_its_oxygens_on_Hf": 0.36}}, "Si_O_Si_bridges": 41, "oxygens_on_one_Si": 13, "O_O_bonds": 0}, "structure_from_the_learned_potentials": {"cell_angstrom": [10.5, 10.5, 30.0], "elements": "O O Si O Si Si Si O O O O Si O O O O O O O Si O Si O Si O Si Si O O Si O Si O O O O O Si O O Si O Si Si O O Si O O O O Si Si O O O Si O Si O O O O O O O O Si O Si Si O Hf O O Hf O Hf O O Hf O Hf O O O O O Hf Hf O O Hf O O O O Hf O O Hf O O O O O O O Hf Hf O O O O Hf O Hf O Hf Hf O O Hf Hf Hf O O Hf O O Hf O Hf O O O O Hf O Hf O O O O Sr O Sr O Sr Sr O O Sr O O Mo O O O Mo O O O Sr", "tags": "01110001101101101001010101101101101111000100010111111011000110001001110122111111122221211221121121211211112212212122222112221121222221112211212111111111111111111111", "positions_angstrom": [[1.367, 3.552, 9.129], [3.744, 5.851, 10.112], [6.774, 5.039, 9.686], [2.601, 2.428, 11.136], [2.68, 0.043, 7.334], [1.785, 3.06, 7.633], [7.221, 2.867, 6.018], [3.596, 2.252, 13.58], [9.034, 9.992, 11.108], [1.906, 1.447, 7.566], [6.348, 9.5, 11.494], [4.861, 9.033, 12.016], [5.672, 4.278, 8.721], [3.904, 0.382, 15.405], [5.211, 7.602, 12.75], [3.459, 10.0, 8.68], [1.678, 0.572, 14.074], [0.466, 3.497, 6.708], [2.461, 7.602, 8.66], [8.835, 0.65, 16.662], [6.526, 1.433, 5.617], [1.431, 8.163, 12.783], [8.234, 2.994, 7.37], [7.483, 10.252, 10.617], [9.153, 5.465, 6.64], [6.441, 6.559, 12.355], [7.092, 4.101, 14.086], [6.089, 9.77, 6.851], [7.291, 2.774, 13.039], [3.656, 3.062, 12.167], [8.081, 5.749, 8.959], [0.147, 10.131, 10.719], [0.215, 3.559, 11.587], [5.876, 3.805, 6.231], [9.855, 0.369, 15.346], [2.69, 8.324, 13.712], [6.301, 6.167, 10.76], [1.098, 2.719, 10.553], [10.291, 7.312, 7.953], [7.688, 7.738, 7.428], [4.943, 3.433, 7.542], [0.426, 1.212, 10.444], [8.811, 6.591, 7.761], [9.366, 3.856, 6.488], [3.839, 0.305, 6.186], [3.851, 8.653, 10.814], [5.399, 0.698, 6.583], [1.345, 9.414, 16.324], [9.533, 1.138, 18.06], [7.865, 7.157, 12.712], [7.831, 1.784, 16.145], [2.987, 5.835, 11.424], [6.722, 2.703, 11.498], [5.242, 8.067, 8.641], [7.43, 3.882, 10.64], [1.377, 1.549, 16.564], [3.756, 8.474, 9.212], [8.5, 3.417, 5.098], [6.584, 8.789, 8.018], [7.211, 1.33, 10.831], [1.742, 6.776, 11.786], [1.533, 9.385, 7.038], [3.312, 3.668, 7.331], [7.314, 9.8, 9.067], [4.231, 10.308, 12.809], [0.505, 9.265, 9.43], [5.182, 1.82, 7.773], [3.369, 0.634, 13.935], [8.644, 4.493, 14.341], [1.066, 0.31, 15.611], [1.046, 8.33, 8.216], [1.084, 9.512, 11.874], [8.46, 9.536, 23.367], [4.962, 0.472, 24.894], [6.875, 4.242, 19.299], [8.408, 10.452, 19.308], [1.495, 8.748, 21.182], [4.7, 5.12, 19.248], [8.422, 9.295, 21.252], [9.93, 6.582, 15.77], [10.23, 2.6, 20.868], [10.208, 5.404, 23.086], [1.456, 4.285, 23.371], [3.21, 0.148, 23.083], [3.208, 5.395, 23.076], [8.608, 4.484, 17.242], [10.21, 0.153, 23.075], [0.96, 4.954, 17.339], [1.361, 5.008, 19.361], [6.71, 6.871, 24.468], [1.458, 0.47, 24.896], [3.027, 3.851, 19.136], [4.963, 0.028, 19.39], [1.456, 2.912, 24.845], [4.904, 3.962, 21.024], [8.427, 6.677, 21.139], [4.955, 2.914, 24.849], [8.616, 5.317, 19.626], [3.208, 2.87, 22.889], [3.456, 9.169, 19.18], [6.706, 2.675, 20.695], [8.457, 5.724, 24.902], [5.004, 9.252, 21.231], [1.415, 4.092, 21.235], [10.446, 6.45, 19.61], [1.388, 1.531, 20.632], [10.209, 8.127, 22.888], [6.709, 8.125, 22.884], [6.797, 7.858, 20.831], [10.21, 6.874, 24.473], [4.959, 5.722, 24.89], [5.192, 6.697, 20.604], [10.21, 2.877, 22.888], [8.436, 4.005, 21.273], [3.21, 6.869, 24.464], [3.209, 8.121, 22.88], [10.211, 1.62, 24.469], [6.711, 0.152, 23.077], [6.71, 1.618, 24.473], [3.236, 2.471, 20.632], [10.004, 9.291, 19.287], [8.46, 0.47, 24.895], [1.459, 9.535, 23.366], [3.21, 1.618, 24.473], [10.109, 8.051, 20.791], [7.508, 6.989, 18.803], [8.459, 8.166, 24.841], [3.381, 7.972, 20.72], [4.958, 8.163, 24.838], [8.461, 2.912, 24.843], [4.959, 4.281, 23.37], [6.71, 5.4, 23.079], [8.46, 4.287, 23.373], [10.1, 3.859, 19.345], [6.715, 9.259, 19.328], [6.87, 7.589, 15.949], [1.462, 8.164, 24.839], [4.961, 9.535, 23.367], [3.56, 1.351, 18.901], [6.94, 3.229, 17.283], [1.461, 5.723, 24.897], [8.52, 1.481, 20.705], [6.704, 2.873, 22.892], [5.09, 3.916, 17.662], [9.878, 2.335, 13.561], [3.209, 4.621, 12.477], [9.776, 5.753, 12.227], [5.348, 9.447, 17.37], [3.458, 8.482, 15.904], [3.429, 2.644, 16.45], [6.647, 1.554, 18.847], [5.069, 6.802, 17.818], [1.451, 0.039, 18.591], [8.13, 9.766, 17.164], [6.224, 5.172, 13.214], [6.397, 7.995, 17.558], [5.125, 2.911, 11.516], [2.88, 6.338, 19.611], [0.032, 7.7, 13.372], [10.107, 4.924, 16.111], [5.051, 1.418, 20.959], [6.294, 3.746, 15.423], [0.528, 4.063, 14.88], [8.761, 8.454, 14.609]]}, "structure_after_r2SCAN": {"cell_angstrom": [10.5, 10.5, 30.0], "elements": "O O Si O Si Si Si O O O O Si O O O O O O O Si O Si O Si O Si Si O O Si O Si O O O O O Si O O Si O Si Si O O Si O O O O Si Si O O O Si O Si O O O O O O O O Si O Si Si O Hf O O Hf O Hf O O Hf O Hf O O O O O Hf Hf O O Hf O O O O Hf O O Hf O O O O O O O Hf Hf O O O O Hf O Hf O Hf Hf O O Hf Hf Hf O O Hf O O Hf O Hf O O O O Hf O Hf O O O O Sr O Sr O Sr Sr O O Sr O O Mo O O O Mo O O O Sr", "tags": "01110001101101101001010101101101101111000100010111111011000110001001110122111111122221211221121121211211112212212122222112221121222221112211212111111111111111111111", "positions_angstrom": [[1.367, 3.552, 9.129], [3.712, 5.693, 9.954], [6.782, 5.025, 9.68], [2.681, 2.388, 11.066], [2.68, 0.043, 7.334], [1.785, 3.06, 7.633], [7.221, 2.867, 6.018], [3.669, 2.246, 13.525], [9.036, 9.989, 11.109], [1.906, 1.447, 7.566], [6.384, 9.422, 11.466], [4.902, 8.957, 12.013], [5.672, 4.278, 8.721], [4.023, 0.306, 15.304], [5.349, 7.588, 12.811], [3.459, 10.0, 8.68], [1.818, 0.493, 13.939], [0.466, 3.497, 6.708], [2.461, 7.602, 8.66], [9.05, 0.444, 16.529], [6.526, 1.433, 5.617], [1.499, 8.035, 12.681], [8.234, 2.994, 7.37], [7.487, 10.222, 10.613], [9.153, 5.465, 6.64], [6.532, 6.515, 12.366], [7.179, 4.041, 14.071], [6.089, 9.77, 6.851], [7.398, 2.77, 12.977], [3.711, 3.049, 12.108], [8.081, 5.749, 8.959], [0.141, 10.096, 10.729], [0.301, 3.494, 11.604], [5.876, 3.805, 6.231], [10.028, 0.145, 15.191], [2.871, 8.22, 13.426], [6.277, 6.106, 10.792], [1.156, 2.674, 10.538], [10.291, 7.312, 7.953], [7.688, 7.738, 7.428], [4.943, 3.433, 7.542], [0.476, 1.169, 10.487], [8.811, 6.591, 7.761], [9.366, 3.856, 6.488], [3.839, 0.305, 6.186], [3.889, 8.558, 10.814], [5.399, 0.698, 6.583], [1.568, 9.212, 16.091], [9.727, 0.822, 17.972], [7.988, 7.066, 12.656], [8.11, 1.631, 16.007], [2.96, 5.74, 11.264], [6.78, 2.691, 11.459], [5.242, 8.067, 8.641], [7.484, 3.858, 10.59], [1.453, 1.332, 16.466], [3.756, 8.474, 9.212], [8.5, 3.417, 5.098], [6.584, 8.789, 8.018], [7.208, 1.296, 10.814], [1.723, 6.703, 11.602], [1.533, 9.385, 7.038], [3.312, 3.668, 7.331], [7.314, 9.8, 9.067], [4.335, 10.31, 12.718], [0.505, 9.265, 9.43], [5.182, 1.82, 7.773], [3.49, 0.621, 13.845], [8.719, 4.443, 14.374], [1.223, 0.128, 15.451], [1.046, 8.33, 8.216], [1.014, 9.4, 11.883], [8.626, 9.042, 23.212], [5.128, -0.022, 24.739], [7.037, 3.829, 19.198], [8.57, 10.045, 19.106], [1.651, 8.346, 21.038], [4.814, 4.729, 19.177], [8.581, 8.87, 21.076], [10.103, 6.413, 15.887], [10.381, 2.155, 20.7], [10.373, 4.91, 22.93], [1.621, 3.791, 23.216], [3.376, -0.346, 22.927], [3.374, 4.902, 22.921], [8.746, 4.244, 17.195], [10.376, -0.34, 22.919], [1.114, 4.548, 17.207], [1.499, 4.586, 19.222], [6.875, 6.378, 24.312], [1.623, -0.024, 24.74], [3.165, 3.436, 19.003], [5.112, -0.364, 19.203], [1.621, 2.419, 24.69], [5.047, 3.528, 20.898], [8.588, 6.269, 20.988], [5.12, 2.42, 24.694], [8.774, 4.903, 19.496], [3.373, 2.376, 22.734], [3.604, 8.777, 19.028], [6.869, 2.231, 20.541], [8.622, 5.23, 24.746], [5.182, 8.826, 21.07], [1.574, 3.624, 21.087], [10.609, 6.04, 19.471], [1.542, 1.087, 20.474], [10.374, 7.633, 22.733], [6.874, 7.631, 22.729], [6.961, 7.457, 20.664], [10.375, 6.38, 24.318], [5.125, 5.229, 24.735], [5.344, 6.303, 20.468], [10.376, 2.384, 22.732], [8.614, 3.558, 21.129], [3.376, 6.375, 24.309], [3.375, 7.628, 22.725], [10.376, 1.127, 24.314], [6.876, -0.341, 22.922], [6.876, 1.125, 24.317], [3.375, 2.04, 20.49], [10.155, 8.869, 19.09], [8.626, -0.023, 24.74], [1.625, 9.042, 23.211], [3.375, 1.125, 24.318], [10.274, 7.647, 20.618], [7.596, 6.578, 18.685], [8.624, 7.672, 24.686], [3.541, 7.575, 20.563], [5.124, 7.67, 24.683], [8.627, 2.418, 24.688], [5.124, 3.787, 23.215], [6.876, 4.906, 22.924], [8.625, 3.794, 23.218], [10.257, 3.452, 19.209], [6.872, 8.857, 19.133], [7.033, 7.165, 15.864], [1.627, 7.67, 24.684], [5.126, 9.041, 23.211], [3.708, 0.958, 18.741], [7.087, 2.96, 17.177], [1.627, 5.229, 24.741], [8.664, 1.044, 20.541], [6.87, 2.38, 22.737], [5.233, 3.606, 17.58], [9.938, 2.186, 13.502], [3.235, 4.604, 12.391], [9.878, 5.627, 12.265], [5.496, 9.065, 17.198], [3.682, 8.304, 15.594], [3.468, 2.49, 16.426], [6.792, 1.172, 18.681], [5.119, 6.413, 17.674], [1.613, -0.356, 18.405], [8.309, 9.558, 16.951], [6.305, 5.154, 13.27], [6.466, 7.553, 17.441], [5.19, 2.924, 11.492], [3.012, 5.92, 19.526], [0.23, 7.499, 13.456], [10.222, 4.724, 16.026], [5.204, 0.987, 20.8], [6.405, 3.55, 15.372], [0.608, 3.989, 14.694], [8.911, 8.24, 14.651]]}, "run_times": ["melt and quench of 2 cells with the learned potential PET-MAD, 64 runs (164 atoms): 2,013 to 4,847 s each on 4 vCPUs (AMD EPYC, Intel Xeon).", "r²SCAN relaxation, 128 runs (164 atoms): 104 to 1,006 s each on 16 vCPUs (AMD EPYC, Intel Xeon).", "HSE06 single point, 4 runs (164 atoms): 482 to 941 s each on 16 vCPUs (AMD EPYC, Intel Xeon)."]}